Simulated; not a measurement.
{"film": "amorphous Ga–Zn oxide (Ga:Zn = 1:5)", "defect": "one H in an oxygen vacancy", "method": "Plane-wave PAW DFT in VASP 6.6.1, with the potentials In_d, Ga_d_GW, Zn, O and H, at 450 eV, in a periodic amorphous cell of about 72 metal atoms, made self-consistent at the one k-point (¼, ¼, ¼). Each run begins with a rough one in PBEsol, which in a charged cell gives a BRMIX warning, as it starts from neutral atoms. Every run is a single point at a structure that r²SCAN relaxed in our DFT code, in a cell that a learned potential had quenched. A defect's structure is a minimum from a search about one site. It needn't be the lowest there, nor its charge the stable one. The cell has one defect for about 100 O, and a uniform background cancels any charge. Its O are matched to the perfect film's by the least movement, which also names any vacant site, and a distance from the defect is from the nearest of that site and its H. r²SCAN and LAK are meta-GGAs, and HSE06 is a screened hybrid. A shift is a core electron's binding energy, as XPS sees it, less its element's mean in the perfect cell. An initial-state shift has no hole, and is that of the depth of r²SCAN's 1s level, for the metals too. A shift with the hole comes from the cost in total energy of taking an electron from one atom's O 1s, In 3d, Ga 2p or Zn 2p shell and out of the cell, while the valence electrons relax, without spin, and the atoms and the other core electrons are held. That cost less the 1s level's depth is set against its mean over eight O, or two atoms of that metal, drawn at random from the perfect cell, and the difference is added to the initial-state shift. A defect's cell is aligned with the perfect one on the levels of the half of the atoms that lie furthest from the defect. The atoms described are any hydroxyl's O, the nearest metal to any H on metal and, where electrons are trapped, the nearby metal or pair of metals whose spheres gain most s electrons in r²SCAN. Beside an H, those must also match the metals that hold the electrons in our DFT code. If that leaves no O or no metal, the most changed one is added, which is that within 4 Å whose 1s level the defect moves most, up or down. In, Ga and Zn count as bonded to O within 2.65, 2.35 and 2.5 Å, and to H within 2.45, 2.2 and 2.25, and H to O within 1.3.", "film's_making": "The film is modelled by 7 cubic, periodic and stoichiometric cells of 150 atoms, with no surface and no hydrogen of their own. A learned potential cooled each from a melt, at 30 K/ps from 1,900 to 700 K, at no pressure. Most compositions were cooled more slowly, but those like this one then tend to crystallise. 1 more of this film's cells was dropped for beginning to crystallise. r²SCAN relaxed the cells to zero pressure, though a cube keeps a shear stress of about 1 GPa, and aged them: it put a vacancy (neutral, and +2) or a proton at each O, or a hydride beside each metal atom, relaxed, undid that and relaxed again, and kept any form that was over 0.04 eV lower with no O–O or metal–metal bond. A wider search can still find lower ones. A sputtered or ALD film isn't made so, and its structure may differ.", "known_errors": "An initial-state shift can have the wrong sign beside a defect: in our first 450 or so defects, r²SCAN's hole added 0.4 to 1.0 eV at a hydroxyl, and took 0.3 to 1.0 eV from a metal with trapped electrons, 0.2 ± 0.1 from a hydride's metal and 0.1 ± 0.2 from an O beside a vacancy. Beside a charged defect that was alone, with no free carriers, the shifts would be roughly 0.2 eV higher for each positive charge and lower for each negative one, which can be 100% of them, and that isn't added. The few drawn atoms leave the zero of the shifts with a hole unsure by about 0.04 eV, or 8% of a shift of 0.5 eV. In five defects' cells, a cutoff of 600 eV or four k-points moved r²SCAN's shifts by at most 0.01 eV, or 2% of their mean size. Between gases, such shifts were within about 5% of those of PySCF with all electrons, though each metal had only two or three gases. No larger cell was tried, and no second code has repeated a film.", "lab_check": "Against hydroxyls' measured O 1s shifts in eight crystalline hydroxides and oxyhydroxides, r²SCAN's were 14% (0.16 eV) off on average, mostly too small, which passes our bar of 25%. LAK's and HSE06's were 12% off. In amorphous InGaZnO₄, ZnGa₂O₄ and ZnAl₂O₄, seven separations of O 1s from a metal's line, less the same in that metal's own oxide, were 92% (0.23 eV) off in r²SCAN, which misses that bar, though the sources themselves scatter by 0.1 to 0.3 eV. The shifts of metal–metal bonds in GaSe and InSe had the right sign and were 33% too small, but are too few for a test. No shift at a vacancy or a hydride was checked.", "series": "XPS shifts: single H atoms in oxygen vacancies in amorphous Ga–Zn oxide (Ga:Zn = 1:5)", "cell": {"name": "cell 6, site 113", "atoms_with_no_defect": "Ga12 Zn60 O78", "side_Å": 12.24, "film's_density_g/cm³": 5.27}, "charge": "+1", "hydrogen_is": "H on metal", "metals_about_the_vacant_site_in_the_perfect_film": "GaZn3", "atoms_within_4_Å_of_the_defect_or_described_below,_by_their_numbers_in_this_cell,_xyz_in_Å": "the vacant site: -0.90 -1.19 -0.49; H 149: 0.00 0.00 0.00; O 110: -0.88 -2.62 -0.01; Ga 0: -1.31 0.73 -0.58; Zn 52: -0.08 -1.28 1.23; Zn 53: -2.71 -1.97 -0.65; O 79: -2.87 -0.15 -0.12; Zn 58: 0.29 -3.03 -1.41; O 123: 0.89 0.16 2.43; O 137: -0.96 0.62 -2.39; Zn 27: 2.44 -1.26 -0.59; Zn 33: 1.72 1.67 1.54; O 108: 2.79 0.39 0.44; O 115: -1.46 2.47 -0.10; O 93: 1.70 -2.22 1.00; O 97: 1.46 -1.82 -2.31; Zn 35: 0.32 -0.48 -3.24; O 94: -1.39 -1.11 2.69; Zn 64: -1.82 -3.87 1.16; O 102: -3.06 -2.99 -2.24; O 74: -3.50 -2.74 0.97; Zn 46: 2.54 -0.92 2.18; Zn 45: -3.31 -1.32 2.27; O 117: -0.79 -4.37 -2.42; Ga 1: -0.53 0.35 3.69; O 139: 1.33 3.40 0.88; Ga 11: -1.81 -3.24 -3.58; O 119: -0.95 -1.75 -4.32; Zn 32: -0.83 3.44 -1.65; Zn 13: -2.10 2.81 1.75; O 128: 1.07 2.91 -2.43", "atoms": [{"line": "O 1s of atom 115", "is": "the most changed O within 4 Å", "neighbours_(and_how_many_O_each_metal_has)": "Ga at 1.81 Å (3 O), Zn at 1.93 Å (4 O), Zn at 1.98 Å (4 O)", "from_the_defect_Å": 2.87, "in_the_perfect_film": "Ga at 1.86 Å (4 O), Zn at 2.02 Å (4 O), Zn at 2.11 Å (4 O), Zn at 2.14 Å (4 O)", "moved_from_there_Å": 0.64, "initial-state_shift_in_r²SCAN_eV": -0.64, "of_which_the_change_from_the_perfect_film_eV": -1.24, "shift_with_the_hole_eV": {"r²SCAN": -0.51, "LAK": -0.5, "HSE06": -0.55}}, {"line": "Ga 2p of atom 0", "is": "the nearest metal to an H on metal", "neighbours": "O at 1.81, 1.84 and 1.85 Å; H at 1.61 Å; nearest metal Zn at 2.95 Å", "from_the_defect_Å": 1.61, "in_the_perfect_film": "O at 1.81, 1.86, 1.86 and 1.87 Å; nearest metal Zn at 2.73 Å", "moved_from_there_Å": 0.45, "initial-state_shift_in_r²SCAN_eV": -0.36, "of_which_the_change_from_the_perfect_film_eV": -0.45, "shift_with_the_hole_eV": {"r²SCAN": -0.51, "LAK": -0.52, "HSE06": -0.54}}], "other_atoms_within_4_Å": {"columns": "the atom (and its neighbours), its distance from the defect in Å, its initial-state shift in r²SCAN, and the change in that from the perfect film, in eV", "rows": ["O 110 (Zn4) 1.51 -0.03 0.36", "Zn 52 (4 O and 1 H, was 4 O) 1.78 -0.20 -0.17", "Zn 53 (4 O) 1.98 -0.26 -0.41", "O 79 (GaZn2, was Ga2Zn2) 2.26 -0.26 -0.54", "Zn 58 (3 O, was 4 O) 2.38 1.05 0.44", "O 123 (GaZn3) 2.60 -0.42 -0.29", "O 137 (GaZn2) 2.62 -0.42 -0.20", "Zn 27 (4 O) 2.81 0.15 0.07", "Zn 33 (4 O) 2.85 0.07 0.19", "O 108 (Zn4) 2.85 -0.05 -0.16", "O 93 (Zn4) 2.97 -0.11 0.42", "O 97 (Zn4) 3.05 0.67 0.13", "Zn 35 (4 O) 3.09 0.05 -0.09", "O 94 (GaZn3) 3.21 -0.21 -0.67", "Zn 64 (4 O) 3.28 -0.35 0.01", "O 102 (GaZn3) 3.31 0.40 -0.13", "O 74 (Zn4) 3.36 -0.48 -0.85", "Zn 46 (4 O) 3.47 0.14 0.20", "Zn 45 (4 O) 3.66 -0.36 -0.63", "O 117 (Ga2Zn2) 3.73 0.80 0.04", "Ga 1 (5 O) 3.75 -0.34 -0.29", "O 139 (GaZn2) 3.76 -0.11 0.26", "Ga 11 (4 O) 3.82 0.38 -0.08", "O 119 (GaZn3) 3.87 0.84 -0.12", "Zn 32 (4 O) 3.90 -0.12 -0.32", "Zn 13 (4 O) 3.92 -0.69 -0.45", "O 128 (Zn4) 3.94 -0.07 0.00"]}, "initial-state_shifts_in_r²SCAN_of_the_cell's_77_O": {"mean_change_from_the_perfect_film_of_the_15_within_4_Å_eV": -0.2, "greatest_eV": {"here": 0.84, "at_the_same_sites_in_the_perfect_film": 0.97}, "number_over_+0.8_eV": {"here": 2, "at_the_same_sites_in_the_perfect_film": 1}}, "rough_addition_to_the_shifts_beside_the_defect_if_it_were_alone,_with_no_background_or_free_carriers,_as_a_point_charge_in_the_film's_calculated_static_permittivity_eV": 0.25, "mean_seconds_for_one_hole_on_16_vCPUs,_with_the_last_two_starting_from_r²SCAN's_orbitals": {"the start in PBEsol": 196, "r²SCAN": 296, "LAK": 346, "HSE06": 2389}, "run_times": ["r²SCAN ground state, with core levels and field gradients, in VASP, 2 runs (150 atoms): 274 to 452 s each on 16 vCPUs (AMD EPYC).", "single points with a core hole in r²SCAN, then LAK, then HSE06, in VASP, 2 runs (150 atoms): 2,949 to 3,508 s each on 16 vCPUs (Intel Xeon).", "LAK ground state, with core levels and field gradients, in VASP (150 atoms): 588 s on 16 vCPUs (AMD EPYC).", "HSE06 ground state, with core levels and field gradients, in VASP (150 atoms): 2,274 s on 16 vCPUs (AMD EPYC)."]}